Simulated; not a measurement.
{"formula": "TaC", "space_group": "Fm-3m", "property": "relaxed structure and ground state", "method": {"name": "HSEsol", "program": "dft", "in_general": "The crystal is relaxed with density functional theory in a plane-wave PAW code, using HSEsol, a hybrid of PBEsol with a quarter of exact exchange at short range, with spin. DFT starts from a learned potential's guess (PET-MAD or PET-OMat) where that lies near the starting structure, and from the starting structure too where the guess goes far. A few collinear magnetic orders are tried wherever a moment survives, and the relaxation keeps the starting symmetry unless such an order lowers it. All this is at 0 K, for perfectly ordered crystals, without zero-point energy, spin–orbit coupling, a Hubbard U or long-range dispersion forces. Here r²SCAN relaxes each crystal first and searches its magnetic orders. HSEsol then relaxes it again on a coarser k-mesh, and its energy is corrected to the usual mesh by the change that r²SCAN shows between the two. In HSE06, where we tested it, that leaves an error of about 2 meV per atom in an insulator, and up to 20 in a metal. Where both functionals give a crystal no moments and a gap of over 0.15 eV, and r²SCAN shows that the coarser mesh displaces its structure, that is corrected in the same way.", "caveats": ["HSEsol keeps HSE06's screening length, which HSE06's authors chose partly by its agreement with 13 solids' measured band gaps."]}, "notes": ["HSEsol began from r²SCAN's result, and ran on a coarser k-mesh. Its energy is corrected to the usual mesh by the change that r²SCAN shows between the two, which in a metal leaves it uncertain by 5 to 20 meV per atom."], "structure": {"cell": {"a": 4.427}, "sites": [["Ta", "4a", 0, 0, 0], ["C", "4b", 0.5, 0.5, 0.5]], "relaxed_in": "HSEsol", "starting_structure": "a measured one from the Crystallography Open Database", "before_relaxation": {"space_group": "Fm-3m", "cell": {"a": 4.454}, "sites": [["Ta", "4a", 0, 0, 0], ["C", "4b", 0.5, 0.5, 0.5]]}}, "values": {"volume_Å3_per_atom": 10.84, "density_g_per_cm3": 14.78, "formation_energy_eV_per_atom": -0.76, "band_gap_eV": 0.0, "magnetic_order": "none"}, "measured": ["Measured at an unlisted temperature: a = 4.454 Å (Wyckoff, Crystal Structures, volume 1, 1963; COD 9008731). The relaxed volume is 1.8% smaller."], "notes_on_the_results": {"notes": ["Relaxed TaC: space group Fm-3m, 2 atoms in the primitive cell, 10.84 Å³ per atom, 14.78 g/cm³", "Neighbours: Ta has 6 C at 2.21 Å and 12 Ta at 3.13 Å [TaC₆ octahedron]. C has 6 Ta at 2.21 Å.", "Formation energy: −0.760 eV per atom, from bcc Ta (space group Im-3m) and graphite (space group P6_3/mmc).", "Magnetism: no moments. No lower state with moments came from a search in r²SCAN, or from a start with high spins in HSEsol.", "r²SCAN had relaxed the crystal to 11.11 Å³ per atom.", "Band gap (HSEsol): none, so it is a metal."]}, "run_times": {"this_calculation": ["r²SCAN single point, 6 runs (2 atoms): from 2 s (7×7×7 k-mesh, spin-polarised) to 6 s (13×13×13 k-mesh, spin-polarised, light settings) on 4 vCPUs, summing to 18 s.", "r²SCAN relaxation, 2 runs (2 atoms, 4 steps): 5 s (16×16×16 k-mesh) and 7 s (21×21×21 k-mesh) on 4 vCPUs (AMD EPYC).", "HSEsol single point, 3 runs (2 atoms, 2,000 k-points): from 18 s to 29 s (spin-polarised) on 16 vCPUs (AMD EPYC), summing to 74 s.", "HSEsol relaxation (2 atoms, 2,000 k-points, 5 steps): 59 s on 16 vCPUs (AMD EPYC).", "Together these used 37 vCPU-minutes."]}}